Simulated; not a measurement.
{"formula": "TaZn2Ga4", "space_group": "I4/mmm", "property": "relaxed structure and formation energy", "method": {"name": "r²SCAN", "program": "dft", "known_error": "On alloys and other crystals with few anions or none in our tests, it missed measured formation enthalpies by 0.05 eV per atom and volumes by 1.5% on average. Its competing phases and elements may have used any of our builds. Put on one zero, their energies agreed within 0.13 meV per atom in nine of ten, but about one magnetic run in fifty ended in another state."}, "notes": ["A learned potential took the relaxation's first steps, and DFT finished it. No distortion of lower symmetry was looked for, except any that an order of spins or orbitals brings, so the crystal may be unstable against one.", "The values with spin–orbit coupling rest on a further run, with no atom moved. All the others leave it out.", "The hull is built from a list of measured and predicted phases of these elements, in the same method. Most of those were relaxed by a learned potential and then loosely by DFT, which in a few left the potential's cell as it was.", "In our tests the cohesive energies of 22 transition metals missed by 0.4 eV per atom on average, and a compound carries its elements' errors in proportion.", "The states at the Fermi level are averaged over about 0.1 eV.", "The formation energy is relative to bcc Ta, hcp Zn and α-Ga.", "Our list of phases has no other structure of this formula, so none was compared."], "values": {"formation_energy_eV_per_atom": -0.113, "energy_above_hull_meV_per_atom": 26, "cohesive_energy_eV_per_atom": 3.29, "band_gap_eV": 0.0, "states_at_fermi_level_per_eV_per_atom": 0.34, "unenhanced_sommerfeld_coefficient_mJ_per_K2_per_mol_of_atoms": 0.8, "density_g_per_cm3": 8.38, "volume_Å3_per_atom": 16.71, "magnetic_order": "none", "formation_energy_with_spin_orbit_eV_per_atom": -0.111, "band_gap_with_spin_orbit_eV": 0.0, "states_at_fermi_level_with_spin_orbit_per_eV_per_atom": 0.34, "dimensions_of_bonding": 3, "is_polar": false, "nearest_neighbours_Å": {"Ta–Ga": 2.73, "Zn–Ga": 2.73}, "neighbours": {"Ta": "8 Ga at 2.73 Å and 4 Zn at 2.77 Å [cuboctahedron]", "Zn": "8 Ga at 2.73 Å and 2 Ta at 2.77 Å", "Ga": "2 Ta at 2.73 Å, 4 Zn at 2.73 Å and 4 Ga at 2.77 Å"}, "shortest_distances_of_other_pairs_Å": {"Zn–Zn": 3.82}, "lowest_mixture_of_other_formulas": [{"formula": "TaZn3Ga3", "space_group": "R-3m", "share_of_atoms": 0.667, "formation_energy_eV_per_atom": -0.15, "structure_is_by_analogy": true}, {"formula": "Ta5Ga13", "space_group": "Cmmm", "share_of_atoms": 0.171, "formation_energy_eV_per_atom": -0.232, "structure_is_by_analogy": true}, {"formula": "Ga", "share_of_atoms": 0.162}], "energy_above_that_mixture_meV_per_atom": 26}, "structure": {"cell": {"a": 5.534, "c": 7.64}, "sites": [["Ta", "2a", 0, 0, 0], ["Zn", "4c", 0, 0.5, 0], ["Ga", "8f", 0.25, 0.25, 0.25]], "relaxed_in": "r²SCAN", "before_relaxation": {"source": "a calculated one from the Alexandria database", "space_group": "I4/mmm", "cell": {"a": 5.613, "c": 7.708}, "sites": [["Ta", "2a", 0, 0, 0], ["Zn", "4c", 0, 0.5, 0], ["Ga", "8f", 0.25, 0.25, 0.25]]}}, "notes_on_the_results": {"notes": ["The relaxed crystal is itself among the listed phases, one from Alexandria.", "No lower state came from starting with parallel or opposed spins."]}, "run_times": {"relaxation_and_ground_state": ["The learned potential PET-MAD, first guess at the structure, which DFT may not use (7 atoms): 13 s on 4 vCPUs (AMD EPYC).", "r²SCAN single point, 9 runs: from 6 s (7 atoms, 7×7×7 k-mesh, light settings) to 15 s (14 atoms, 150 k-points, spin-polarised, light settings) on 4 vCPUs (AMD EPYC), summing to 82 s.", "r²SCAN single point (14 atoms, 192 k-points, spin-polarised, light settings): 8 s on 16 vCPUs (AMD EPYC).", "r²SCAN relaxation (7 atoms, 7×7×7 k-mesh, 5 steps): 17 s on 4 vCPUs (AMD EPYC).", "r²SCAN single point with band energies (7 atoms, 7×7×7 k-mesh, bands at 163 k-points): 17 s on 4 vCPUs (AMD EPYC).", "r²SCAN single point with density of states (7 atoms, 6×6×6 k-mesh, 12×12×12 k-mesh for the density of states): 14 s on 4 vCPUs (AMD EPYC).", "r²SCAN+SOC single point with density of states (7 atoms, 6×6×6 k-mesh, 12×12×12 k-mesh for the density of states): 17 s on 16 vCPUs (AMD EPYC).", "Together these used 16 vCPU-minutes."]}}